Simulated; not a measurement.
{"material": "amorphous SiO₂/largely crystalline HfO₂ with an oxide layer of 75% Y and 25% Tl", "family": "dipole layers between amorphous silica and largely crystalline hafnia", "design": {"dopant": "Tl", "codopant": "Y", "share": 75}, "added_cations_1e14_per_cm2": {"Tl": 1.81, "Y": 5.44}, "method": "Learned potentials made this structure. NEP89 quenched the two films, and PET-MAD relaxed them, and then, with every mass set to 25 u, melted the middle of the stack at 5000 K, held it at 3200 K for 4.5 ps, cooled it to 1400 K in 9 ps and then to 100 K, and relaxed it. r²SCAN at 500 eV (PAW, Γ point, dipole correction) then relaxed it for up to 12 steps, towards 0.12 eV/Å. Atoms tagged 0 stayed where the potentials put them, and those tagged 2 moved as one body. The undoped stacks' and crystalline oxides' values were calculated beforehand in the DFT code, with the same PAW files. A threshold shift is the vacuum step of a blank, which is the same stack with a layer of HfO₂, less this stack's.", "check_against_measurements": "This method missed its check: for six elements, differences between mean shifts were 0.32 V off, where 0.25 was allowed and predicting no change gives 0.44. That supports a large change's direction, and not its size. The other quantities are unchecked. No measured shift was compared for Tl. Measured with Y alone, in other stacks: −0.14 V for 0.1 nm of its oxide, and −0.22 V for 0.7 nm (Zheng et al., IEEE Transactions on Electron Devices, 2022).", "limits": "There is no silicon channel, gate metal or fixed charge, and the layer was put at the interface by hand. The potentials have no explicit long-range electrostatics. PET-MAD's energies favour large dipoles more than r²SCAN's do, so it probably exaggerates differences between layers. The slab's free faces can set its gap. The melt's height is fixed by an assumed volume for each oxide, which the added thickness mostly repeats.", "note": "This is one small glass. Its step scatters from glass to glass by 0.6 to 1.2 V, depending on the layer, so only the mean of many is a prediction. A state's shares are as the DFT code divides it among the atoms, and another division would give other shares.", "zero_of_the_shifts": "The blank only adds HfO₂ to HfO₂, which should shift nothing, yet its vacuum step lies 0.26 ± 0.05 V from that of the stack with no layer, for an unknown cause. So the zero of these shifts is unsure by about that much, and those from the blank were mostly more negative than the measured ones.", "threshold_shift_of_all_cells_V": {"mean": -0.614, "standard_error": 0.071, "cells": 126, "mean_from_the_stack_with_no_layer": -0.345}, "r2SCAN": {"vacuum_step_hafnia_less_silica_eV": -1.948, "slab_gap_eV": 3.709, "highest_filled_state_shares": {"O": 0.68, "Si": 0.03, "Hf": 0.0, "Y": 0.01, "Tl": 0.28}, "lowest_empty_state_shares": {"O": 0.41, "Si": 0.0, "Hf": 0.57, "Y": 0.01, "Tl": 0.0}, "threshold_shift_V": 0.252, "largest_force_left_eV_per_angstrom": 0.107, "dopants": {"Tl": {"effective_coordination_number": 4.32, "oxygen_bond_angstrom": 2.765, "share_of_its_oxygens_on_Si": 0.8, "share_of_its_oxygens_on_Hf": 0.2}, "Y": {"effective_coordination_number": 5.5, "oxygen_bond_angstrom": 2.259, "share_of_its_oxygens_on_Si": 0.27, "share_of_its_oxygens_on_Hf": 0.8}}, "Si_O_Si_bridges": 43, "oxygens_on_one_Si": 10, "O_O_bonds": 0}, "structure_from_the_learned_potentials": {"cell_angstrom": [10.5, 10.5, 29.0], "elements": "O O O O O Si Si O O O O O O O Si O O Si O O O Si Si Si Si O O Si O O O Si O Si O O O O O O O Si O O O Si O Si O O Si Si O O Si O Si O O Si Si O O O Si O Si O O Si O Si O O O O Hf Hf O Hf Hf O O O O O O O O Hf O O Hf Hf O Hf O Hf Hf O O O Hf O Hf Hf O Hf O Hf O O O O Hf O Hf Hf O Hf O Hf O Hf O O O O O O O O O O O O O O O Hf Hf Hf O O Y O O O O Y O Tl O O Y O O Tl Y Y Y O", "tags": "000100001100000111100001011101001111100100100110101111101101001110011110211212212211111222212122211111211222112122121222111211122212112221212112111111111111111111", "positions_angstrom": [[8.595, 2.858, 5.096], [7.49, 2.323, 7.407], [4.572, 2.184, 7.691], [5.782, 7.415, 12.173], [8.938, 7.068, 8.348], [7.246, 3.088, 5.998], [4.482, 1.883, 6.102], [7.182, 4.684, 6.28], [6.962, 3.794, 14.184], [4.201, 0.31, 9.591], [0.291, 10.341, 7.761], [3.583, 8.041, 5.645], [9.866, 8.601, 6.055], [5.073, 6.066, 6.209], [10.054, 2.414, 5.699], [10.252, 4.674, 11.398], [10.217, 6.811, 15.975], [4.115, 1.865, 9.213], [2.656, 2.432, 9.734], [5.875, 2.416, 5.418], [7.478, 7.368, 6.246], [3.532, 6.531, 6.249], [8.811, 2.454, 8.329], [4.624, 7.3, 13.315], [6.568, 6.095, 6.783], [8.852, 3.639, 9.385], [2.449, 8.891, 10.376], [6.427, 3.896, 15.694], [2.935, 6.519, 7.769], [3.358, 4.941, 9.875], [10.207, 0.818, 5.361], [3.209, 9.513, 6.232], [3.024, 3.517, 12.246], [9.883, 8.742, 11.567], [8.75, 9.072, 12.608], [0.828, 8.966, 12.333], [8.955, 1.132, 9.214], [2.65, 5.409, 5.435], [6.499, 6.269, 8.404], [4.915, 2.799, 10.331], [4.184, 0.282, 5.857], [2.167, 3.931, 5.976], [0.936, 5.771, 9.342], [8.343, 9.506, 7.874], [10.048, 2.59, 7.309], [7.722, 6.691, 9.406], [8.189, 3.199, 11.969], [9.527, 10.202, 8.771], [7.87, 5.56, 10.559], [0.786, 3.398, 5.272], [3.441, 3.553, 10.732], [2.14, 8.177, 11.811], [9.944, 9.551, 10.165], [4.836, 8.299, 9.74], [0.486, 6.039, 10.874], [2.064, 4.099, 7.61], [3.636, 9.306, 9.363], [1.785, 6.582, 11.684], [1.741, 9.798, 5.637], [8.747, 4.238, 10.875], [8.673, 8.107, 7.079], [3.147, 9.31, 7.834], [9.881, 7.193, 11.05], [3.375, 8.282, 12.838], [5.96, 8.47, 10.905], [3.262, 2.797, 5.571], [2.335, 5.307, 8.681], [5.987, 9.889, 11.612], [9.152, 2.26, 14.345], [7.835, 2.597, 13.458], [7.338, 8.049, 10.18], [0.245, 10.005, 6.171], [3.993, 2.801, 23.837], [5.201, 2.534, 20.227], [4.192, 5.819, 13.605], [1.552, 2.8, 23.897], [3.774, 8.347, 16.207], [2.701, 4.55, 23.472], [9.201, 8.05, 21.883], [3.549, 1.531, 16.352], [0.113, 6.299, 22.373], [9.242, 9.805, 23.833], [5.236, 4.39, 18.431], [0.063, 9.945, 16.51], [5.17, 8.137, 14.652], [2.556, 6.392, 19.537], [2.526, 4.322, 17.905], [9.241, 2.804, 23.836], [6.8, 2.802, 23.89], [2.7, 1.05, 23.471], [6.481, 1.052, 22.072], [8.057, 9.761, 15.522], [7.947, 4.551, 23.464], [6.291, 2.661, 18.439], [1.552, 9.798, 23.896], [0.114, 2.802, 22.367], [9.204, 1.058, 21.879], [1.155, 2.925, 18.576], [3.702, 1.069, 19.8], [7.737, 9.601, 20.005], [7.919, 6.158, 19.427], [5.09, 9.787, 20.131], [2.7, 8.049, 23.473], [5.034, 6.462, 20.093], [9.294, 8.405, 16.442], [5.362, 6.302, 22.363], [6.477, 4.552, 22.073], [7.948, 8.051, 23.465], [5.042, 2.941, 15.899], [3.675, 4.68, 19.676], [3.953, 1.052, 21.885], [10.378, 4.476, 18.161], [6.801, 6.302, 23.889], [3.994, 9.804, 23.843], [8.989, 7.938, 19.776], [3.952, 8.056, 21.886], [1.002, 9.932, 18.395], [7.95, 1.052, 23.463], [1.229, 1.051, 22.081], [0.116, 9.799, 22.366], [10.319, 8.11, 18.278], [9.21, 4.636, 19.787], [7.454, 3.268, 16.787], [5.363, 2.802, 22.364], [2.878, 6.586, 16.056], [4.979, 8.24, 17.892], [10.44, 2.9, 20.258], [1.227, 4.552, 22.086], [1.554, 6.299, 23.904], [3.996, 6.302, 23.84], [10.36, 9.822, 20.118], [6.801, 9.802, 23.891], [5.903, 5.385, 16.045], [2.63, 2.85, 20.007], [9.198, 4.558, 21.881], [3.95, 4.556, 21.883], [9.242, 6.301, 23.844], [7.83, 3.111, 19.592], [1.229, 8.046, 22.084], [3.618, 8.095, 19.699], [5.362, 9.803, 22.367], [6.433, 9.751, 18.551], [2.372, 2.738, 15.433], [6.478, 8.053, 22.074], [1.193, 6.31, 17.583], [10.338, 1.382, 18.091], [2.534, 9.868, 19.934], [7.506, 0.868, 18.003], [6.904, 1.281, 13.452], [8.924, 1.106, 19.77], [4.956, 1.007, 18.083], [0.968, 2.098, 12.752], [2.409, 8.505, 17.823], [7.693, 8.201, 17.843], [6.246, 6.31, 18.071], [2.368, 1.18, 18.019], [3.498, 10.228, 15.637], [4.444, 1.136, 12.623], [3.549, 4.667, 15.214], [9.005, 1.158, 16.19], [6.994, 9.614, 13.569], [10.3, 6.34, 20.303]]}, "structure_after_r2SCAN": {"cell_angstrom": [10.5, 10.5, 29.0], "elements": "O O O O O Si Si O O O O O O O Si O O Si O O O Si Si Si Si O O Si O O O Si O Si O O O O O O O Si O O O Si O Si O O Si Si O O Si O Si O O Si Si O O O Si O Si O O Si O Si O O O O Hf Hf O Hf Hf O O O O O O O O Hf O O Hf Hf O Hf O Hf Hf O O O Hf O Hf Hf O Hf O Hf O O O O Hf O Hf Hf O Hf O Hf O Hf O O O O O O O O O O O O O O O Hf Hf Hf O O Y O O O O Y O Tl O O Y O O Tl Y Y Y O", "tags": "000100001100000111100001011101001111100100100110101111101101001110011110211212212211111222212122211111211222112122121222111211122212112221212112111111111111111111", "positions_angstrom": [[8.595, 2.858, 5.096], [7.49, 2.323, 7.407], [4.572, 2.184, 7.691], [5.929, 7.767, 12.152], [8.938, 7.068, 8.348], [7.246, 3.088, 5.998], [4.482, 1.883, 6.102], [7.182, 4.684, 6.28], [7.074, 4.106, 13.982], [4.06, 0.378, 9.639], [0.291, 10.341, 7.761], [3.583, 8.041, 5.645], [9.866, 8.601, 6.055], [5.073, 6.066, 6.209], [10.054, 2.414, 5.699], [10.259, 4.694, 11.392], [10.359, 7.158, 15.774], [4.082, 1.921, 9.212], [2.655, 2.546, 9.772], [5.875, 2.416, 5.418], [7.478, 7.368, 6.246], [3.532, 6.531, 6.249], [8.811, 2.454, 8.329], [4.762, 7.522, 13.246], [6.568, 6.095, 6.783], [8.892, 3.704, 9.312], [2.474, 8.787, 10.326], [6.484, 4.252, 15.466], [2.935, 6.519, 7.769], [3.4, 5.011, 9.862], [10.207, 0.818, 5.361], [3.209, 9.513, 6.232], [3.125, 3.639, 12.265], [9.943, 8.787, 11.575], [8.83, 9.166, 12.626], [0.897, 9.021, 12.323], [8.956, 1.138, 9.223], [2.65, 5.409, 5.435], [6.499, 6.269, 8.404], [4.937, 2.842, 10.306], [4.184, 0.282, 5.857], [2.167, 3.931, 5.976], [0.962, 5.794, 9.382], [8.343, 9.506, 7.874], [10.048, 2.59, 7.309], [7.718, 6.722, 9.386], [8.149, 3.205, 11.801], [9.527, 10.202, 8.771], [7.888, 5.612, 10.548], [0.786, 3.398, 5.272], [3.506, 3.647, 10.738], [2.181, 8.187, 11.807], [9.976, 9.562, 10.159], [4.935, 8.469, 9.71], [0.514, 6.068, 10.913], [2.064, 4.099, 7.61], [3.633, 9.342, 9.353], [1.806, 6.591, 11.758], [1.741, 9.798, 5.637], [8.768, 4.288, 10.799], [8.673, 8.107, 7.079], [3.147, 9.31, 7.834], [9.922, 7.226, 11.107], [3.436, 8.405, 12.794], [6.104, 8.714, 10.805], [3.262, 2.797, 5.571], [2.335, 5.307, 8.681], [6.239, 10.175, 11.411], [9.241, 2.55, 14.164], [7.862, 2.807, 13.352], [7.424, 8.122, 10.116], [0.245, 10.005, 6.171], [4.144, 3.192, 23.607], [5.338, 2.919, 20.012], [4.394, 6.016, 13.468], [1.702, 3.192, 23.668], [3.845, 8.679, 16.02], [2.852, 4.941, 23.242], [9.352, 8.441, 21.654], [3.672, 1.844, 16.157], [0.263, 6.69, 22.144], [9.392, 10.196, 23.604], [5.368, 4.763, 18.22], [0.2, 10.298, 16.291], [5.293, 8.404, 14.558], [2.706, 6.776, 19.344], [2.671, 4.731, 17.678], [9.392, 3.195, 23.606], [6.95, 3.193, 23.661], [2.85, 1.441, 23.241], [6.631, 1.444, 21.843], [8.139, 10.083, 15.396], [8.098, 4.943, 23.235], [6.428, 3.037, 18.24], [1.702, 10.189, 23.666], [0.265, 3.193, 22.138], [9.354, 1.449, 21.65], [1.301, 3.305, 18.32], [3.839, 1.444, 19.58], [7.883, 9.976, 19.778], [8.054, 6.514, 19.207], [5.242, 10.176, 19.902], [2.851, 8.44, 23.244], [5.184, 6.842, 19.874], [9.444, 8.75, 16.237], [5.513, 6.693, 22.134], [6.627, 4.944, 21.844], [8.098, 8.442, 23.236], [5.097, 3.302, 15.643], [3.819, 5.062, 19.455], [4.104, 1.444, 21.656], [10.508, 4.848, 17.927], [6.951, 6.694, 23.659], [4.144, 10.196, 23.613], [9.108, 8.295, 19.554], [4.102, 8.447, 21.657], [1.131, 10.31, 18.189], [8.101, 1.444, 23.233], [1.38, 1.442, 21.852], [0.266, 10.191, 22.137], [10.438, 8.496, 18.07], [9.356, 5.006, 19.561], [7.511, 3.632, 16.565], [5.514, 3.193, 22.135], [2.948, 6.933, 15.836], [5.097, 8.6, 17.675], [10.601, 3.283, 20.022], [1.378, 4.944, 21.856], [1.704, 6.69, 23.674], [4.147, 6.693, 23.61], [10.512, 10.216, 19.907], [6.952, 10.194, 23.662], [5.996, 5.74, 15.838], [2.77, 3.236, 19.765], [9.349, 4.949, 21.651], [4.1, 4.947, 21.654], [9.392, 6.692, 23.615], [7.983, 3.489, 19.367], [1.379, 8.437, 21.855], [3.763, 8.473, 19.486], [5.513, 10.194, 22.138], [6.584, 10.109, 18.324], [2.38, 3.028, 15.386], [6.629, 8.444, 21.845], [1.307, 6.683, 17.393], [10.473, 1.752, 17.866], [2.681, 10.242, 19.73], [7.63, 1.246, 17.816], [6.914, 1.513, 13.524], [9.068, 1.488, 19.549], [5.077, 1.402, 17.85], [0.987, 2.236, 12.6], [2.519, 8.864, 17.631], [7.824, 8.548, 17.654], [6.382, 6.679, 17.828], [2.503, 1.525, 17.838], [3.586, 10.553, 15.43], [4.5, 1.235, 12.525], [3.534, 4.949, 15.04], [9.104, 1.484, 15.995], [7.054, 9.828, 13.472], [10.443, 6.719, 20.066]]}, "run_times": ["melt and quench of 2 cells with the learned potential PET-MAD, 64 runs (162 atoms): 1,993 to 5,493 s each on 4 vCPUs (AMD EPYC, Intel Xeon).", "r²SCAN relaxation, 126 runs (162 atoms): 98 to 1,571 s each on 16 vCPUs (AMD EPYC, Intel Xeon).", "HSE06 single point, 3 runs (162 atoms): 834 to 1,563 s each on 16 vCPUs (Intel Xeon)."]}